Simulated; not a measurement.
{"formula": "V4FeGe3", "space_group": "I4/mcm", "property": "magnetocrystalline anisotropy and orbital moments", "method": {"name": "r²SCAN with spin–orbit coupling, in the projected form, by second variation, summed by tetrahedra, without the spins' canting", "program": "dft", "known_error": "On 20 ferromagnetic metals in our tests, given their measured structures and orders, it had the measured easy direction for 16 and the anisotropy constant within a factor of two for 10, but another order can reverse its sign. r²SCAN has no unique form for spins that can tilt. On 60 random magnets with small cells, in the DFT code but with smearing, older PAW data and coarser k-meshes, the spin–orbit part in its multicollinear form, which we trust less, differed from the projected form's by a median of 21%, and had the other sign for 6."}, "notes": ["The anisotropy field is 2K/M, the magnetic hardness is √(K/μ₀M²), and the bound on the energy product is for a coercivity as large as that field.", "The anisotropy is for 0 K, and includes the dipolar energy. We haven't tested the orbital moments against measurements.", "The remaining notes are on the crystal's structure and ground state.", "r²SCAN can give a metal moments that are too large, or that the real one lacks, and can choose the wrong order."], "caution": "Some of these results are doubtful; see the notes after them.", "values": {"anisotropy_constant_MJ_per_m3": 0.1, "anisotropy_energy_meV_per_magnetic_atom": 0.014, "easy_axis": "c", "direction_is_clear_of_the_k_point_error": true, "anisotropy_field_T": 0.85, "magnetic_hardness_parameter": 1.19, "bound_on_the_energy_product_kJ_per_m3": 18, "spin_magnetisation_T": 0.3, "orbital_moments_μB": {"spins along c": {"V": -0.018, "Fe": 0.066}, "spins along a": {"V": -0.017, "Fe": 0.056}}}, "structure": {"cell": {"a": 9.606, "c": 4.802}, "sites": [["V", "16k", 0.0794, 0.2252, 0], ["Fe", "4b", 0, 0.5, 0.25], ["Ge", "4a", 0, 0, 0.25], ["Ge", "8h", 0.1615, 0.6615, 0]], "relaxed_in": "r²SCAN", "starting_structure": "a calculated one from the Alexandria database"}, "ground_state": {"method": "r²SCAN", "program": "dft", "energy_above_hull_meV_per_atom": 0, "magnetic_order": "ferrimagnetic"}, "notes_on_the_results": {"notes": ["In the calculated order, spins are parallel out to 2.40 Å, and opposed in all of the V–V pairs at 2.65 Å and in all at 2.84 Å. The real crystal's pattern can be another.", "Spin–orbit coupling is added to the collinear state by second variation. In r²SCAN the spin moments within atomic spheres are V 1.39 and −1.32; Fe 2.80 μB. The magnetic atoms are taken to be those of V and Fe.", "The easy axis is c. Spins at right angles to it, along a, cost 0.0140 meV per magnetic atom more, so K = 0.102 MJ/m³, to within about 0.007 from the k-points and how they are summed.", "In meV per magnetic atom, the energy along a less that along c is made of +0.0048 from spin–orbit coupling in second variation with smearing, −0.0004 from removing the smearing and +0.0096 from the dipolar fields between the atoms (without a sample's shape). Half the change in each element's spin–orbit energy is V +0.0427, Fe −0.0464, Ge +0.0086. That splits what two elements cause together equally between them, and would add up to the first part if second order were exact.", "Orbital moments are means over a site's atoms, projected on orthogonalised (Löwdin) atomic orbitals, in second variation, and positive where parallel to the atom's spin.", "The elements' parts nearly cancel, so second variation may be far off a self-consistent result.", "The dipolar part is summed over the spin density of the run without spin–orbit coupling. It leaves out each atom's field on itself, taking an atom to be all the points that lie nearest to it. With touching spheres as the atoms, it would be +0.0098 meV per magnetic atom, in place of +0.0096.", "In its projected form, r²SCAN sees the spin density only along the direction that is being tested, so a tilt of the spins away from that direction has no exchange field. Symmetry lets the spins cant when they lie along some of these directions. The projected form leaves out the energy of that canting, which can exceed the whole anisotropy, and reverse its sign.", "The finest k-mesh has 1,536 points. The directions' energies are summed on it by tetrahedra, which have no smearing but converge more slowly with the k-mesh. The density, the spin and orbital moments and the elements' shares have a Gaussian smearing of 0.1 eV. The PAW data and the cutoff, of 561 eV, are the defaults of the DFT code.", "The remaining notes are on the crystal's structure and ground state.", "In its magnetic order, a distortion shifts atoms by up to 0.02 Å, which is averaged out in the structure that is given."]}, "run_times": {"this_property": ["r²SCAN single point (16 atoms, 192 k-points, spin-polarised): 25 s on 8 vCPUs (Intel Xeon).", "NumPy and SciPy, dipolar sum over the spin density: 8 s on 8 vCPUs (Intel Xeon).", "r²SCAN single point with force-theorem magnetic anisotropy, continued from the converged state (16 atoms, 192 k-points, 1,536-point k-mesh for the non-self-consistent bands, spin-polarised): 4.0 min on 8 vCPUs (Intel Xeon).", "Together these used 37 vCPU-minutes."]}}